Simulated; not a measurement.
{"formula": "Al2V4O9", "space_group": "C2/c", "property": "vacancy", "of": {"defect": "O vacancy", "charge": 0}, "method": {"name": "r²SCAN+U (U = 1 eV on V) supercell, relaxed in a fixed cell", "program": "dft", "known_error": ""}, "notes": ["Only the neutral defect was calculated, though in a crystal with a gap a charged one may cost less.", "An element's sites are numbered in the order in which the structure lists them.", "The remaining notes are on the crystal's structure and ground state.", "In our tests on oxides, the gap in r²SCAN with a U missed measured ones by 0.5 eV on average, and was about as often too wide as too narrow.", "r²SCAN+U can choose the wrong magnetic order, or give one to a crystal that really has none.", "With a U, an order of the d orbitals can distort a crystal far more than it really does."], "caution": "The crystal's structure or ground state is in some doubt; see the notes after the results.", "values": {"formation_energy_with_its_atom_put_in_its_element_eV": null, "element_as": null, "change_of_net_moment_muB": null}, "structure": {"cell": {"a": 8.612, "b": 4.951, "c": 13.522, "beta": 90.79}, "sites": [["Al", "8f", 0.001, 0.0047, 0.1504], ["V", "8f", 0.1643, 0.5, 0.0169], ["V", "8f", 0.165, 0.4909, 0.8139], ["O", "4e", 0, 0.2917, 0.25], ["O", "8f", 0.0098, 0.3272, 0.914], ["O", "8f", 0.1467, 0.1419, 0.7525], ["O", "8f", 0.1605, 0.1953, 0.4141], ["O", "8f", 0.1735, 0.1471, 0.0859]], "relaxed_in": "r²SCAN+U (U = 1 eV on V)", "starting_structure": "a calculated one from the Alexandria database"}, "ground_state": {"method": "r²SCAN+U", "program": "dft", "energy_above_hull_meV_per_atom": 30, "magnetic_order": "antiferromagnetic", "kind_of_order_is_decided_in_this_method": false}, "notes_on_the_results": {"notes": ["Its energy isn't settled. It changes how the orbitals are filled over 5.0 Å away, so the supercell has left the crystal's state. In a supercell of 120 atoms that repeats every 9.9 Å, the calculation gave 6.00 eV for the vacancy on O3, against O₂'s fitted energy. The vacancy is set against the supercell relaxed without it, which lies 0.20 eV under the undistorted crystal. A lone vacancy's energy in this crystal may be very different, so nothing here counts as a value. A learned potential (PET-OMat) gave DFT its first guess.", "The remaining notes are on the crystal's structure and ground state.", "The crystal's relaxation began in space group P-3c1 with 30 atoms in the primitive cell, and didn't keep that symmetry.", "The magnetic order is undecided, since the states that were compared may fill their orbitals differently.", "In rougher runs, whose k-points may differ, another magnetic order lies only 2.2 meV per V above the one that is given, and has a gap in r²SCAN+U that is about 0.5 eV wider.", "Against the structure on which the magnetic orders were first compared, the lowest one's relaxation shifts atoms by up to 0.05 Å."]}, "run_times": {"this_property": ["The learned potential PET-OMat, relaxations of a supercell with a vacancy (119 atoms, 5 defect positions): 2.4 min on 16 vCPUs (AMD EPYC).", "r²SCAN+U relaxation in a fixed cell, 16 runs (15 k-points, spin-polarised): from 10 min (119 atoms, 9 steps) to 28 min (119 atoms, 32 steps) on 16 vCPUs (AMD EPYC), summing to 4.4 h.", "r²SCAN+U single point, 5 runs (spin-polarised): from 21 s (60 atoms, 30 k-points) to 8.3 min (120 atoms, 36 k-points) on 16 vCPUs (AMD EPYC), summing to 19 min.", "Together these used 76 vCPU-hours.", "Its runs, timed or not, include those on the perfect crystal, but not any shared ones behind its element's energy."]}}